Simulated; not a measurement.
{"title": "A matched pair for the selective deposition of Ru: Ru(EtCp)₂, with BuSH as the inhibitor, on Ru(0001) and on bare HfO₂", "precursor": "Ru(EtCp)₂ [bis(ethylcyclopentadienyl)ruthenium]", "inhibitor": "BuSH [butanethiol]", "co-reactant": "H₂ [hydrogen]", "series": ["Selective deposition: Ru(EtCp)₂ [bis(ethylcyclopentadienyl)ruthenium], after BuSH [butanethiol], on two surfaces. The first is bare Ru(0001), and the second is each member in turn"], "method": "Plane-wave PAW DFT, on periodic slabs. Learned potentials quenched any glass and proposed the poses and paths, and r²SCAN+rVV10 refined the lowest, so it gives the structures, bond lengths and charges. The other functionals' energies are single points on those structures, with hybrids only where the slab has a gap. A lower pose or path may exist, and only a few sorts of first reaction were searched. On a layer those were up to three sorts at what is left of the surface, and one attack on the inhibitor.", "known_errors": "Such calculations failed our test of whether they predict a measured selectivity. A kinetic rule, which we fixed beforehand, turned their energies into a call of growth on one surface, on the other, or with no selectivity. It was right for 22 of 50 published cases (44%), where always saying “no selectivity” is right for 25. Of the 25 selective cases it got 6 and had 3 backwards, and it called 9 of the other 25 selective. Where all the functionals agreed it was right for 19 of 38. On 24 further cases it got 11, as does that same guess. This tests the slabs, the energies and that rule together, and says nothing of any one energy's accuracy. The simpler comparisons of rates that are given here weren't tested themselves, and neither they nor the methods' agreement should be read as a forecast of whether or where a film grows. Each surface is one small, ideal patch, which is taken to stay as it is. A rate is that of the most reactive site that was found, however scarce, so a face with few such sites can seem as reactive as one with many. Steps, grain boundaries, dirt, later reactions, the precursor's decomposition in the gas and the growth of nuclei are left out, so a ratio of first steps' rates isn't a film's selectivity. This method's transition states missed our check against measurements: r²SCAN+rVV10 put 18 of 19, mostly of small molecules on silicon and metals, lower against the gas than experiments do, and was off by 0.38 eV on average (76% of their mean size, or 3.7 decades in a rate at 250 °C), and rev-vdW-DF2 by 0.30 eV (59%). A second check judged r²SCAN+rVV10's mean errors by pass marks that we fixed beforehand. Its measurements are mostly of small molecules, and its desorptions mostly of weakly bound ones, near 200 K. The 55 free-energy barriers to desorption from metals were 22% off, mostly too high, which passes, but is no better than guessing one value for all (rev-vdW-DF2 was 30% off, mostly too low, and misses). Without Au and Ag r²SCAN+rVV10's error is 32%, which would miss. The 31 on bare oxides and graphite were 18% off, which passes (rev-vdW-DF2 was 29% off, and misses). The 20 prefactors of desorption were 1.5 decades off, mostly too high, which only just passes, but is no better than guessing one value for all. The 16 free-energy barriers to a first reaction on metals were 26% off, mostly too low, which misses (rev-vdW-DF2 was 26% off, mostly too low, and misses). The 14 free-energy barriers to a layer's decomposition on metals were 51% off, mostly too high, which misses, and is no better than guessing one value for all (rev-vdW-DF2 was 50% off, and misses). The worst was four times too high, in a perfect layer that left its fragments no free site, and 3 more layers gave no value. The 10 chances that a precursor reacts at a collision were 4.2 decades off, too high in 8, which misses, and is no better than guessing one value for all (rev-vdW-DF2 was 4.0 decades off, too high in 8, and misses). About half of those references are our estimates from the dose that saturates a face, whereas the calculation is for its best site. The 12 chances that H₂ or CH₄ reacts at a collision with a metal were 1.6 decades off, too high in 12, which passes (rev-vdW-DF2 was 1.0 decades off, too high in 10, and passes). The 43 full layers' densities were 27% off, which misses. On metals the outcome was right for 42 of 43 molecules that react on heating, and 18 of 27 that leave whole, which misses. Another 5 of its slowest cases hadn't ended. No rate was checked for a precursor of Mo, Ru or Hf, on a native oxide, or for any precursor on a layer.", "definitions": "Energies are electronic ones, in eV, with no zero-point term. A binding energy, a top and a reaction energy count from the surface and the molecule apart, and are negative where they lie lower. A reaction's top is its highest saddle, or what stands in for one, and its products may lie higher still. Its barrier is that top above the whole molecule's bound state, as it's given. No barrier was searched between that state and the gas or a path's start, so the desorption barrier is taken as the binding's size. A reaction's values are those of the site where its path was followed, and its product may lie lower at another. A table of the fastest reaction's rates takes each method's own fastest at each temperature. But on a layer each reaction's way in from the gas was followed too, and gives the top where it's the harder step. A layer's loss counts from the intact layer, with any co-reactant apart. It's that of one of the better-held molecules, so a weaker one may go sooner, and the last ones later. A method that has no value for it is given r²SCAN+rVV10's in the fates. Those and the uptakes are a freshly dosed layer's, before any co-reactant. A star marks what is bound to the surface, and ·H a molecule or ligand that has taken up a hydrogen.", "rates": {"about": "Rates are by transition-state theory, from each named method's energies on r²SCAN+rVV10's structures, with a value for each temperature. The spread is the range of the methods' logarithms. rev-vdW-DF2 and optB88-vdW are close kin, so their agreement shows little. Gases are ideal, with their translation, rigid rotation, symmetry number and spin. Calculated vibrations are r²SCAN+rVV10's harmonic ones, of the whole molecule and of the surface's light atoms that it engages. A small imaginary one counts as real, and any under 50 cm⁻¹ is raised to that. Estimated vibrations come from a rule of ours, which turns a gas's rigid motions into soft vibrations and is fitted to calculated ones, so their prefactors are only typical ones. On 919 calculated states, most of them outside that fit, it misses the free energy's thermal part by 12% on average (about 13-fold in a rate at 280 °C), and by far more with bulky ligands, so it's shifted to match a like calculated state where there is one. For a bulky precursor that is bonded or reacting on an insulator's layer, that shift instead comes from fits of ours to how tightly its structure is held, made on about 4,000 calculated states. With each face left out in turn, they miss those states' thermal part by 5% on average (about threefold in a rate at 250 °C). They're less sure in the most crowded states, and at a top that is no saddle. On a conductor's layer the same fits are used, and are less sure, since they were made on insulators. They're corrected there by half of their mean miss on the clean face, for that precursor or else for others. Every site is taken to cover 0.2 nm², to match the calculated one, to ignore its neighbours and to trap each molecule that strikes it while it's empty. Desorption follows from that by detailed balance. “At once” marks a constant over kT/h, about 10¹³ s⁻¹, where this theory fails and no spread is given. A reaction's rate is how fast an unreacted site is converted for good, if that were its only reaction. A product can fall back until its by-product leaves, or until a further step uses it up, which is assumed to take a second. Only the time that a site spends unreacted is counted, so a rate can exceed that step's. A reaction with no barrier, whose product lies below the bound molecule, is taken straight from the gas, with no wait as that molecule, so its rate is an upper limit. A layer's group that leaves as a molecule counts as lost only once it's in the gas. An H atom that splits off an arriving molecule on a metal is assumed not to return. The rate includes the wait for a molecule, so it can't exceed the collisions, and methods that all reach that limit may still differ on the barrier. Tunnelling, other conformers and a weakly bound molecule's free gliding are left out, so the spread isn't the whole error. These are single steps on an ideal face, and not rates of growth.", "celsius": [150, 250, 350], "pressures_Pa": {"precursor": 10, "inhibitor": 100, "co-reactant": 100}}, "surfaces": {"Ru(0001)": {"is": "bare Ru(0001)", "work_function_eV": {"r²SCAN+rVV10": 5.15}}, "bare HfO₂": {"is": "bare amorphous HfO₂", "note": "This is one patch of 1.2 nm² of one glass, whose sites differ from each other and from other patches'.", "slab's_band_edges_from_the_vacuum_eV": {"r²SCAN+rVV10": {"highest_filled": -7.09, "lowest_empty": -2.8}, "HSE06-D3(BJ)": {"highest_filled": -7.79, "lowest_empty": -2.43}}}}, "precursor_on_the_clean_surfaces": {"Ru(0001)": {"cell": "1.01 nm², 64 atoms before the gas, 3×3 k-points and 510 eV", "doubts": ["Some of these results are doubtful; see the notes after them."], "whole_molecule": {"held_by": "3 bonds between its Ru and the face's Ru and 5 bonds between its C and the face's Ru", "shortest_distances_Å": {"its Ru to the face's Ru": 2.56, "its C to the face's Ru": 2.14}, "its_most_stretched_bond": "Ru–C, by 114%", "bader_charge_of_the_bound_molecule_e": -0.38, "binding_energy_eV": {"r²SCAN+rVV10": -3.15, "rev-vdW-DF2": -2.7, "optB88-vdW": -2.62, "spread": "0.53 eV (17%)"}, "vibrations": "calculated", "desorption": {"log10_prefactor_per_second_at_250_C": 18.1, "log10_rate_constant_per_second": {"r²SCAN+rVV10": [-20.3, -13.0, -8.0], "rev-vdW-DF2": [-15.0, -8.6, -4.3], "optB88-vdW": [-14.0, -7.9, -3.7], "spread": [6.3, 5.1, 4.3]}}}, "fastest_reaction_by_r²SCAN+rVV10_at_250_C": {"equation": "Ru(EtCp)₂ → C₁₄H₁₇Ru* + H*, by C–H scission", "doubts": ["Its top is the highest structure on the lowest way through all that DFT's search calculated, and may be no true saddle.", "Some of these results are doubtful; see the notes after them."], "sort": "scission of one of its C–H bonds", "lengths_at_its_top_Å": {"C–H, parting": 1.44}, "bader_charge_of_the_gas's_atoms_at_its_end_e": -0.59, "reaction_energy_eV": {"r²SCAN+rVV10": -3.94, "rev-vdW-DF2": -3.44, "optB88-vdW": -3.31, "spread": "0.63 eV (16%)"}, "vibrations": "calculated", "log10_prefactor_per_second_at_250_C": 13.0, "notes_on_the_results": {"doubts": ["An approximate top stands in for its transition state, so its rate is rough.", "On its path the molecule comes near its periodic image, so the values include that contact."]}}, "other_reactions": [{"equation": "Ru(EtCp)₂ → Ru(EtCp)* + EtCp*", "no_result": "DFT followed it, but its top, its product or its rate was unsound, so its values are left out. As calculated it wasn't clearly faster than those that are given, though it might be."}], "notes_on_the_results": {"doubts": ["The bound molecule comes within 2.3 Å of its periodic image, so its energy includes that contact.", "The bound molecule has a bond far longer than in the gas (Ru–C, by 114%), so it's only loosely called whole. Its binding, and the barriers that count from it, are those of a molecule that has already opened or partly come apart."]}}, "bare HfO₂": {"doubts": ["Some of these results are doubtful; see the notes after them."], "whole_molecule": {"held_by": "2 bonds between its C and the face's Hf", "shortest_distances_Å": {"its C to the face's Hf": 2.6}, "bader_charge_of_the_bound_molecule_e": 0.08, "binding_energy_eV": {"r²SCAN+rVV10": -1.51, "rev-vdW-DF2": -1.23, "optB88-vdW": -1.5, "HSE06-D3(BJ)": -1.67, "ωB97M-V": -1.56, "spread": "0.44 eV (29%)"}, "vibrations": "calculated", "desorption": {"log10_prefactor_per_second_at_250_C": 17.6, "log10_rate_constant_per_second": {"r²SCAN+rVV10": [0.8, 4.0, 6.2], "rev-vdW-DF2": [4.1, 6.7, 8.4], "optB88-vdW": [0.9, 4.1, 6.3], "HSE06-D3(BJ)": [-1.1, 2.4, 4.9], "ωB97M-V": [0.1, 3.5, 5.7], "spread": [5.2, 4.3, 3.5]}}}, "fastest_reaction_by_r²SCAN+rVV10_at_250_C": {"equation": "Ru(EtCp)₂ → Ru(EtCp)* + EtCp*", "doubts": ["Some of these results are doubtful; see the notes after them."], "sort": "scission of its Ru–EtCp bond", "lengths_at_its_top_Å": {"Ru–C, parting": 2.79, "Ru–O, forming": 3.02, "C–Hf, forming": 2.63}, "bader_charge_of_the_gas's_atoms_at_its_end_e": 0.11, "vibrations": "calculated", "log10_prefactor_per_second_at_250_C": 13.2, "notes_on_the_results": {"doubts": ["Another proposed path, which might be lower, came to nothing in DFT.", "Its reaction energy is that of a lower form of the product, to which no way was calculated."]}}, "notes_on_the_results": {"doubts": ["The bound molecule comes within 2.7 Å of its periodic image, so its energy includes that contact."]}}}, "inhibitor_on_the_clean_surfaces": {"Ru(0001)": {"cell": "1.01 nm², 64 atoms before the gas, 3×3 k-points and 510 eV", "whole_molecule": {"held_by": "2 bonds between its S and the face's Ru", "shortest_distances_Å": {"its S to the face's Ru": 2.3}, "bader_charge_of_the_bound_molecule_e": -0.01, "binding_energy_eV": {"r²SCAN+rVV10": -2.08, "rev-vdW-DF2": -1.77, "optB88-vdW": -1.71, "spread": "0.37 eV (18%)"}, "vibrations": "calculated", "desorption": {"log10_prefactor_per_second_at_250_C": 18.3, "log10_rate_constant_per_second": {"r²SCAN+rVV10": [-5.8, -1.2, 1.9], "rev-vdW-DF2": [-2.1, 1.8, 4.5], "optB88-vdW": [-1.4, 2.4, 4.9], "spread": [4.4, 3.6, 3.0]}}}, "fastest_reaction_by_r²SCAN+rVV10_at_250_C": {"equation": "BuSH → SBu* + H*, by S–H scission", "sort": "scission of its S–H bond", "lengths_at_its_top_Å": {"S–H, parting": 1.4}, "bader_charge_of_the_gas's_atoms_at_its_end_e": -0.54, "reaction_energy_eV": {"r²SCAN+rVV10": -3.55, "rev-vdW-DF2": -3.14, "optB88-vdW": -3.02, "spread": "0.53 eV (15%)"}, "vibrations": "calculated", "log10_prefactor_per_second_at_250_C": 12.3}, "other_reactions": [{"equation": "BuSH → C₄H₉S* + H*, by C–H scission", "doubts": ["Some of these results are doubtful; see the notes after them."], "r²SCAN+rVV10": {"reaction_energy_eV": -2.51}, "notes_on_the_results": {"doubts": ["Its reaction energy is that of a lower form of the product, to which no way was calculated."]}}]}, "bare HfO₂": {"whole_molecule": {"held_by": "1 bond between its S and the face's Hf and 1 hydrogen bond between its H and the face's O", "shortest_distances_Å": {"its S to the face's Hf": 2.67, "its H to the face's O": 1.8}, "its_most_stretched_bond": "S–H, by 4%", "bader_charge_of_the_bound_molecule_e": 0.07, "binding_energy_eV": {"r²SCAN+rVV10": -1.7, "rev-vdW-DF2": -1.48, "optB88-vdW": -1.66, "HSE06-D3(BJ)": -1.81, "ωB97M-V": -1.67, "spread": "0.33 eV (19%)"}, "vibrations": "calculated", "desorption": {"log10_prefactor_per_second_at_250_C": 18.3, "log10_rate_constant_per_second": {"r²SCAN+rVV10": [-1.0, 2.7, 5.2], "rev-vdW-DF2": [1.8, 5.0, 7.1], "optB88-vdW": [-0.4, 3.2, 5.6], "HSE06-D3(BJ)": [-2.3, 1.7, 4.3], "ωB97M-V": [-0.5, 3.1, 5.5], "spread": [4.1, 3.3, 2.8]}}}, "fastest_reaction_by_r²SCAN+rVV10_at_250_C": {"equation": "BuSH → SBu* + H*, by S–H scission", "doubts": ["Some of these results are doubtful; see the notes after them."], "sort": "scission of its S–H bond", "bader_charge_of_the_gas's_atoms_at_its_end_e": 0.04, "vibrations": "calculated", "notes_on_the_results": {"doubts": ["No barrier was found on the path to its product, so its rate is an upper limit.", "Its reaction energy is that of a lower form of the product, to which no way was calculated."]}}}}, "inhibitor_layers": {"Ru(0001)": {"form": "a layer of C₄H₉S from BuSH, held by S–Ru bonds (BuSH → C₄H₉S* + ½ H₂)", "molecules_in_the_cell": 9, "molecules_per_nm2": 5.7, "height_Å": 7.7, "bonds_to_the_face": {"S–Ru": {"for_each_molecule": 2.8, "mean_Å": 2.37}}, "share_of_the_face_hidden_from_above": 0.99, "widest_opening_from_above_Å": 0.2, "widest_opening_with_one_missing_Å": 2.3, "energy_of_adding_the_first_eV": {"r²SCAN+rVV10": -2.93, "rev-vdW-DF2": -2.64, "optB88-vdW": -2.6, "spread": "0.33 eV (11%)"}, "loss_by_heat": {"equation": "C₄H₉S* → C₄H₉* + S*", "doubts": ["Some of these results are doubtful; see the notes after them."], "reaction_energy_eV": {"r²SCAN+rVV10": 0.16, "rev-vdW-DF2": 0.11, "optB88-vdW": 0.09, "spread": "0.07 eV (44%)"}, "vibrations": "calculated and estimated", "log10_rate_of_crossing_its_top_per_molecule_per_second": {"r²SCAN+rVV10": [4.7, 6.3, 7.4], "rev-vdW-DF2": [5.4, 6.8, 7.8], "optB88-vdW": [5.0, 6.5, 7.6], "spread": [0.7, 0.5, 0.4]}, "notes_on_the_results": {"doubts": ["By r²SCAN+rVV10 at 250 °C its product mostly falls back, so its rate of crossing is an upper limit on its decomposing by this path.", "In C₄H₉S* → C₄H₉* + S* nothing was followed to the gas. Its products were reached by no joined path, and may still lie far above their lowest places. So the molecule may decompose nearly as fast as it crosses that top.", "Its reaction energy is that of a lower form of the product, to which no way was calculated.", "The layer is crowded, in that its weakest molecule gains 1.0 eV less than a lone one in r²SCAN+rVV10. Any one molecule's loss can relieve that, so a fast loss may only thin the layer.", "Some states of C₄H₉S* → C₄H₈ + SH* were found at another of the layer's molecules than its first path, so the atoms that are listed for those may be a bystander's."]}}, "loss_by_H₂": {"equation": "C₄H₉S* + H₂ → BuSH + H*", "doubts": ["Some of these results are doubtful; see the notes after them."], "note": "In r²SCAN+rVV10 its top is crossed far faster than this, and the rate is set by the escape of what leaves.", "reaction_energy_with_the_by_product_adsorbed_eV": {"r²SCAN+rVV10": 0.46, "rev-vdW-DF2": 0.58, "optB88-vdW": 0.65, "spread": "0.19 eV (41%)"}, "reaction_energy_with_the_by_product_in_the_gas_eV": {"r²SCAN+rVV10": 1.57, "rev-vdW-DF2": 1.49, "optB88-vdW": 1.74, "spread": "0.25 eV (16%)"}, "vibrations": "calculated", "log10_rate_per_molecule_per_second": {"r²SCAN+rVV10": [-9.5, -5.2, -2.9], "rev-vdW-DF2": [-7.8, -4.5, -2.4], "optB88-vdW": [-10.8, -6.9, -4.3], "spread": [3.0, 2.4, 1.9]}, "notes_on_the_results": {"doubts": ["Another proposed path, which might be lower, came to nothing in DFT.", "A stretch of its way has no located saddle, and a higher one may lie there.", "Its saddle is very loose, or another motion's.", "This is of H₂'s binding. No bound state of the whole molecule was found.", "The layer is crowded, in that its weakest molecule gains 1.0 eV less than a lone one in r²SCAN+rVV10. Any one molecule's loss can relieve that, so a fast loss may only thin the layer."]}}}, "bare HfO₂": {"form": "a layer of C₄H₉S and H from BuSH, held by S–Hf bonds (BuSH → C₄H₉S* + H*)", "doubts": ["Some of these results are doubtful; see the notes after them."], "molecules_in_the_cell": 1, "molecules_per_nm2": 0.8, "height_Å": 3.4, "bonds_to_the_face": {"S–Hf": {"for_each_molecule": 1.0, "mean_Å": 2.49}}, "share_of_the_face_hidden_from_above": 0.33, "widest_opening_from_above_Å": 7.6, "face's_protons_left_in_the_cell": {"O–H": 1}, "energy_of_adding_the_first_eV": {"r²SCAN+rVV10": -2.28, "rev-vdW-DF2": -1.95, "optB88-vdW": -2.11, "HSE06-D3(BJ)": -2.47, "ωB97M-V": -2.32, "spread": "0.52 eV (23%)"}, "loss_by_heat": {"equation": "C₄H₉S* → C₄H₈ + S* + H*", "reaction_energy_with_the_by_product_in_the_gas_eV": {"r²SCAN+rVV10": 1.32, "rev-vdW-DF2": 1.25, "optB88-vdW": 1.36, "HSE06-D3(BJ)": 1.41, "ωB97M-V": 1.25, "spread": "0.16 eV (12%)"}, "vibrations": "calculated", "log10_rate_per_molecule_per_second": {"r²SCAN+rVV10": [-14.0, -8.8, -5.2], "rev-vdW-DF2": [-12.5, -7.6, -4.2], "optB88-vdW": [-12.5, -7.6, -4.2], "HSE06-D3(BJ)": [-16.7, -10.9, -7.0], "ωB97M-V": [-18.7, -12.5, -8.4], "spread": [6.2, 4.9, 4.2]}}, "notes_on_the_results": {"doubts": ["The layer that we call full hides 33% of the face, not counting the face's own groups, and has an opening 7.6 Å wide. One more molecule can be added, and only our criterion on its energy stops the layer there."]}}}, "precursor_on_a_full_layer": {"Ru(0001)": {"note": "These take the layer as given, though r²SCAN+rVV10 doesn't show it to stay at 150 or 250 or 350 °C.", "not_searched": ["The clean face's reaction Ru(EtCp)₂ → Ru(EtCp)* + EtCp* wasn't searched here."], "whole_molecule": {"held_by": "no bond or hydrogen bond, going by distances", "shortest_distances_Å": {"its H to an inhibitor's H": 2.16}, "height_of_its_Ru_above_the_undisturbed_layer's_highest_heavy_atom_Å": 3.6, "bader_charge_of_the_bound_molecule_e": 0.01, "binding_energy_eV": {"r²SCAN+rVV10": -0.57, "rev-vdW-DF2": -0.49, "optB88-vdW": -0.75, "spread": "0.26 eV (46%)"}, "vibrations": "estimated", "desorption": {"log10_rate_constant_per_second": {"r²SCAN+rVV10": [12.7, "at once", "at once"], "rev-vdW-DF2": ["at once", "at once", "at once"], "optB88-vdW": [10.7, 12.1, 13.1]}}}}}, "precursor_on_a_layer_with_one_molecule_missing": {"bare HfO₂": "The cell holds one molecule, so this is the clean surface."}}